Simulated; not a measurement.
{"step": "Si–H + HCl → Si–Cl + H₂", "site": "a dangling bond on Si, backed by two N and one O", "place": "1.9 Å into the amorphous Si₄O₅N₂ from interface 1, Si(001) under Si₄O₅N₂", "stack": "Si₄O₅N₂ on Si(001)", "series": ["a molecule that takes the H off one passivated site (at H150, a dangling bond on Si, backed by two N and one O) in a stack of Si₄O₅N₂ on Si(001), by the molecule", "the step X–H + HCl → X–Cl + H₂ (X is the site's own atom), at the dangling bonds in a stack of Si₄O₅N₂ on Si(001)"], "model": "The clean cell has 236 atoms and is 11.5 × 11.5 Å in the plane. It repeats 18 Å of Si and 11 Å of amorphous Si₄O₅N₂, with no vacuum. In the plane the Si has r²SCAN's lattice constant (a = 5.444 Å). The film is one small, fully bonded network of about 2.4 g/cm³, which stands in for the glass. The channel's atoms with one, two and three bonds to O or N number 4, 4 and 1 at interface 1, and 4, 5 and 3 at interface 2. The cell is one of 48 networks that were annealed by switching bonds under a model of springs, with six H atoms on chosen sorts of site. The learned potential PET-MAD relaxed the lowest, and r²SCAN chose among eight for a low energy, a clean gap, a small field in the channel and a usual density. The cell was aged until 47 anneals and pushes with PET-MAD proposed nothing that r²SCAN put 0.01 eV lower. r²SCAN then relaxed its atoms and its period. A real interface has many local structures, and this is only one.", "method": "Plane-wave PAW DFT in our DFT code, with waves that fade out about a cutoff of 510 eV and end at 561, the one k-point (¼, ¼, ¼) and 0.01 eV of Gaussian smearing. A model of springs sketched routes for this step, with its possible partners and the sides from which they meet. PET-MAD and another learned potential followed those, and proposed 2 routes. The meta-GGA r²SCAN took a single point at each one's top, and relaxed the ends of each, with all atoms free in a fixed lattice. It ran a climbing-image nudged elastic band of five inner images on 1 of them. The screened hybrid HSE06 then relaxed that route's ends and band again. The values in the double range-separated hybrid HISS are single points on HSE06's structures. The values in r²SCAN+rVV10 and the GGA RPBE are single points on r²SCAN's structures. The periodic images of each stage's fitted dipole are removed by this study's own model of layered dielectrics. Every functional's start, top and end were solved with a search for lower electronic states. This is one step at one site of one model, and another mechanism can be lower. The energies have no vibrations, tunnelling or temperature.", "known_errors": "Against 10 measured activation energies of H₂'s reaction with dangling bonds and of the H's loss, with zero-point terms, HSE06 was 0.35 eV off on average (16% of their size). That missed our marks, but beat predicting no change between like cases. The others' mean misses were: HISS 0.36 eV (17%), r²SCAN 0.39 eV (18%). At the Si and Ge of a channel, its barriers counted from H₂ in the gas were on average 0.33 eV too low (21%), and its energies to free an H atom 0.48 eV too high (18%). Some of the measured barriers count from H₂ dissolved in the oxide, which could move that first error by 0.1 eV (6%) either way. Those are all in Si, SiGe, SiC or SiO₂, and no other material's, passivant's or step's energy was checked. In 162 cases drawn at random, a wider search from another seed found a top over 0.1 eV lower in r²SCAN for 11, by up to 1.05 eV (65% of its barrier). In 124 cases, VASP's r²SCAN barrier on the same structures differed by 0.01 eV on average (0.9%). A site alone was relaxed once from the clean stack's structure, with no search for lower forms. ", "conventions": "The reaction energy is the end's less the start's. Each is this route's own local minimum, with the reactants or the products side by side, and their lowest form can lie well under it. Atoms keep their numbers in the clean stack, but for added ones and the site's own H, which follow those, and z runs across the layers. Each near atom is given in one periodic image, so a bond may cross the cell's edge. An IAO charge is an atom's charge in our DFT code's intrinsic atomic orbitals.", "bonds_in_HSE06": {"broken": ["Si149–H237", "Cl238–H239"], "formed": ["Si149–Cl238", "H237–H239"]}, "barrier_eV": {"HSE06": 1.89, "HISS": 2.04, "r²SCAN": 1.79, "r²SCAN+rVV10": 1.76, "RPBE": 1.82}, "reverse_barrier_eV": {"HSE06": 2.14, "HISS": 2.27, "r²SCAN": 2.08, "r²SCAN+rVV10": 2.06, "RPBE": 2.1}, "reaction_energy_eV": {"HSE06": -0.25, "HISS": -0.24, "r²SCAN": -0.29, "r²SCAN+rVV10": -0.3, "RPBE": -0.28}, "eV over the neutral passivated site alone and HCl in the gas": {"start": {"HSE06": 0.04, "HISS": -0.02, "r²SCAN": -0.15, "r²SCAN+rVV10": -0.42, "RPBE": 0.38}, "top": {"HSE06": 1.93, "HISS": 2.02, "r²SCAN": 1.64, "r²SCAN+rVV10": 1.34, "RPBE": 2.19}, "end": {"HSE06": -0.21, "HISS": -0.26, "r²SCAN": -0.44, "r²SCAN+rVV10": -0.72, "RPBE": 0.1}}, "eV over the neutral passivated site alone and H₂ in the gas": {"start": {"HSE06": 0.28, "HISS": 0.25, "r²SCAN": 0.28, "r²SCAN+rVV10": 0.2, "RPBE": 0.45}, "top": {"HSE06": 2.17, "HISS": 2.28, "r²SCAN": 2.07, "r²SCAN+rVV10": 1.96, "RPBE": 2.27}, "end": {"HSE06": 0.03, "HISS": 0.01, "r²SCAN": -0.01, "r²SCAN+rVV10": -0.1, "RPBE": 0.17}}, "reaction_energy_between_the_separated_parts_eV": {"HSE06": -0.24, "HISS": -0.27, "r²SCAN": -0.43, "r²SCAN+rVV10": -0.62, "RPBE": -0.08}, "agreement_of_the_functionals": {"spread_of_the_barrier": "0.28 eV, or 15% of HSE06's barrier", "all_give_the_reaction_energy_one_sign": true}, "paths": {"HSE06": {"distance_along_it_angstrom": [0.0, 2.61, 5.0, 7.42, 8.94, 11.68, 13.42], "uncorrected_energy_eV": [0.0, 1.89, 0.66, -0.03, 0.01, -0.2, -0.25], "lengths_angstrom": {"Si149–H237": [1.46, 1.71, 3.21, 4.38, 4.8, 5.03, 5.03], "Si149–Cl238": [4.0, 2.52, 2.06, 2.04, 2.03, 2.03, 2.03], "H237–H239": [2.15, 0.86, 0.73, 0.74, 0.74, 0.74, 0.74], "Cl238–H239": [1.3, 1.71, 2.56, 3.66, 2.58, 2.85, 3.34]}}, "r²SCAN": {"distance_along_it_angstrom": [0.0, 2.59, 4.84, 6.99, 8.23, 11.08, 12.09], "uncorrected_energy_eV": [0.0, 1.79, 0.68, -0.04, -0.02, -0.27, -0.29], "lengths_angstrom": {"Si149–H237": [1.46, 1.72, 3.16, 4.64, 4.86, 5.07, 5.02], "Si149–Cl238": [3.98, 2.53, 2.07, 2.04, 2.04, 2.03, 2.04], "H237–H239": [2.15, 0.86, 0.73, 0.74, 0.74, 0.74, 0.74], "Cl238–H239": [1.3, 1.73, 2.51, 3.0, 2.49, 2.98, 3.31]}}}, "hydrogen's_vibrations_in_r²SCAN": {"moving_atoms_with_all_others_held": ["H237", "H239"], "harmonic_modes_per_cm": {"start": [446, 594, 822, 940, 2354, 2608], "top": ["392i", 585, 898, 1051, 1380, 2841], "end": [192, 227, 246, 255, 309, 4408]}, "zero_point_energy_to_add_eV": {"barrier": {"H": -0.063, "D": -0.044}, "reverse_barrier": {"H": 0.069, "D": 0.049}, "reaction_energy": {"H": -0.132, "D": -0.093}}}, "rates": {"about": "Estimates as (kT/h) exp(−barrier/kT), with any zero-point term above, and with no entropy or tunnelling. They are for atoms that already lie as at that end, so the supply of a reactant isn't in them. A barrier under 0.15 eV has none, nor has a path with no top between its ends, or an end that is held or that lies over a dip. The isotope ratio is from the harmonic partition functions of the modes above. An error of 0.1 eV is a factor of 18 at 125 °C, and of 6 at 400 °C.", "forward at 125 °C": {"log10_per_second": {"HSE06": -10.2, "HISS": -12.1, "r²SCAN": -8.9, "r²SCAN+rVV10": -8.6, "RPBE": -9.3}, "spread_in_decades": 3.5, "rate_over_that_with_D_for_every_moving_H": 2.0}, "forward at 400 °C": {"log10_per_second": {"HSE06": -0.5, "HISS": -1.7, "r²SCAN": 0.2, "r²SCAN+rVV10": 0.4, "RPBE": 0.0}, "spread_in_decades": 2.1, "rate_over_that_with_D_for_every_moving_H": 1.7}, "reverse at 125 °C": {"log10_per_second": {"HSE06": -15.0, "HISS": -16.7, "r²SCAN": -14.3, "r²SCAN+rVV10": -14.0, "RPBE": -14.5}, "spread_in_decades": 2.7, "rate_over_that_with_D_for_every_moving_H": 1.4}, "reverse at 400 °C": {"log10_per_second": {"HSE06": -3.4, "HISS": -4.4, "r²SCAN": -2.9, "r²SCAN+rVV10": -2.8, "RPBE": -3.1}, "spread_in_decades": 1.6, "rate_over_that_with_D_for_every_moving_H": 1.6}}, "electrons_in_HSE06": {"gap of Si, eV": 1.13, "start": {"iao_charges": {"H237": -0.16, "Cl238": -0.26, "H239": 0.23, "Si149": 1.39}}, "top": {"iao_charges": {"H237": -0.06, "Cl238": -0.45, "H239": 0.18, "Si149": 1.52}}, "end": {"iao_charges": {"H237": 0.0, "Cl238": -0.27, "H239": 0.0, "Si149": 1.49}}}, "ends_in_HSE06": {"start": [{"atom": "H237", "bonds_angstrom": {"Si149": 1.458}}, {"atom": "Cl238", "bonds_angstrom": {"H239": 1.296}}, {"atom": "H239", "bonds_angstrom": {"Cl238": 1.296}}, {"atom": "Si149", "bonds_angstrom": {"H237": 1.458, "O197": 1.622, "N126": 1.735, "N128": 1.775}, "bond_angles_degrees": [104.4, 107.4, 108.4, 109.0, 109.1, 118.2]}], "end": [{"atom": "H237", "bonds_angstrom": {"H239": 0.745}}, {"atom": "Cl238", "bonds_angstrom": {"Si149": 2.033}}, {"atom": "H239", "bonds_angstrom": {"H237": 0.745}}, {"atom": "Si149", "bonds_angstrom": {"O197": 1.608, "N126": 1.735, "N128": 1.762, "Cl238": 2.033}, "bond_angles_degrees": [99.9, 105.8, 106.3, 106.8, 119.0, 119.9]}]}, "near_atoms_in_HSE06_angstrom": {"start": {"H239": [-0.75, -0.8, 1.42], "H237": [0.47, 0.07, -0.13], "Cl238": [-1.29, -1.83, 0.85], "Si149": [1.46, 0.24, -1.18], "O190": [-0.06, 0.59, 2.34], "O197": [0.61, 0.13, -2.56], "O196": [2.39, -0.17, 1.53], "N126": [2.12, 1.84, -1.05], "O215": [-0.27, 2.86, -0.25], "Si161": [1.54, 0.97, 2.28], "N128": [2.79, -0.9, -0.92], "Si175": [1.33, 2.9, 0.01], "O218": [1.62, 2.41, 1.55], "Si179": [3.32, -1.2, 0.68], "Si170": [-0.98, 0.68, 3.69], "Si111": [0.1, -0.06, -4.11], "H146": [1.38, -2.47, 3.3], "O194": [-2.46, 1.24, 3.32], "Si165": [3.71, 2.09, -1.65], "O217": [-1.07, -0.81, 4.35], "Si178": [4.0, -0.84, -2.11], "N131": [4.07, 0.78, -2.65], "N132": [-2.24, -4.36, -0.5], "O191": [-4.4, -2.58, -0.1], "H144": [-4.22, -1.81, 2.61], "O186": [-1.74, -4.83, 2.59], "N143": [-4.84, -1.37, 3.27]}, "top, those over 0.1 Å from the start": {"H239": [0.0, 0.0, 0.0], "H237": [0.17, 0.83, -0.18], "Cl238": [0.03, -1.71, -0.08], "Si149": [1.41, 0.12, -1.13], "N126": [2.08, 1.75, -0.99], "H144": [-4.44, -2.1, 2.69]}, "end, those over 0.1 Å from the start": {"H239": [-1.96, -1.99, 2.15], "H237": [-2.21, -1.92, 1.45], "Cl238": [-0.12, -0.51, -0.21], "Si149": [1.47, 0.16, -1.28], "O197": [0.82, 0.19, -2.75], "N126": [2.07, 1.76, -0.98], "Si111": [0.13, -0.06, -4.22], "H144": [-4.31, -1.94, 2.64]}}, "run_times": ["r²SCAN relaxation in our DFT code (236 atoms): 60 s on 16 vCPUs (AMD EPYC).", "r²SCAN single point with a search for lower states in our DFT code, 2 runs (236 atoms): 93 to 135 s each on 16 vCPUs (AMD EPYC, Intel Xeon).", "sketches of the reaction's routes from a model of springs: 3 s on 2 vCPUs (Intel Xeon).", "searches for saddles and their ends with a learned potential, and not DFT (238 atoms): 126 s on one shared H100.", "r²SCAN single point in our DFT code, 2 runs (238 atoms): 43 to 66 s each on 16 vCPUs (Intel Xeon, Intel Xeon 6975P-C).", "r²SCAN relaxation of a reaction's end in our DFT code, 3 runs (236 to 238 atoms): 91 to 152 s each on 16 vCPUs (AMD EPYC, Intel Xeon).", "search of the reaction's routes with the learned potential PET-MAD (238 atoms): 798 s on 16 vCPUs (Intel Xeon).", "r²SCAN relaxation of a reaction's end in our DFT code, 2 runs (238 atoms): 14 to 15 s each on one H100.", "r²SCAN elastic band in our DFT code (238 atoms): 74 s on one H100.", "r²SCAN single point with a search for lower states in our DFT code, 3 runs (238 atoms): 16 to 18 s each on one H100.", "HSE06 relaxation in our DFT code (236 atoms): 245 s on 16 vCPUs (AMD EPYC).", "HSE06 single point with a search for lower states in our DFT code, 2 runs (236 atoms): 28 to 29 s each on one H200.", "HSE06 relaxation of a reaction's end in our DFT code, 2 runs (238 atoms): 16 to 20 s each on one H100.", "HSE06 elastic band in our DFT code (238 atoms): 163 s on one H100.", "HSE06 single point with a search for lower states in our DFT code, 3 runs (238 atoms): 31 to 43 s each on one H100.", "HSE06 relaxation of a reaction's end in our DFT code (236 atoms): 13 s on one H200.", "HISS single point with a search for lower states in our DFT code, 3 runs (238 atoms): 45 to 46 s each on one H100.", "HISS single point with a search for lower states in our DFT code, 2 runs (236 atoms): 44 to 48 s each on one H200.", "RPBE single point with a search for lower states in our DFT code, 3 runs (238 atoms): 10 to 17 s each on one H100.", "RPBE single point with a search for lower states in our DFT code, 2 runs (236 atoms): 75 to 92 s each on 16 vCPUs (AMD EPYC, Intel Xeon).", "r²SCAN+rVV10 single point with a search for lower states in our DFT code, 3 runs (238 atoms): 11 to 14 s each on one H100.", "r²SCAN+rVV10 single point with a search for lower states in our DFT code, 2 runs (236 atoms): 197 to 316 s each on 16 vCPUs (Intel Xeon).", "r²SCAN displacements of hydrogen in our DFT code, 3 runs (238 atoms): 361 to 559 s each on 16 vCPUs (Intel Xeon)."]}